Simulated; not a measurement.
{"material": "amorphous Cu₇₀Mo₃₀", "family": "amorphous metals", "design": {"base": "Cu", "second": "Mo", "second_percent": 30, "third": null, "third_percent": 0, "fourth": null, "fourth_percent": 0}, "nominal_atomic_percent": {"Cu": 70.0, "Mo": 30.0}, "method": "One cell of this glass, which learned potentials quenched from the melt and DFT then relaxed. One cell's values scatter about the glass's. So fast a quench leaves more disorder than a real glass has, and the composition may really crystallise or unmix. VASP then calculated the cells in r²SCAN at one k-point, without spin. A cell counts as relaxed if no force is over 0.15 eV/Å. For the moduli, our DFT code relaxed the atoms of this cell further, to a tolerance of 0.01 eV/Å, in r²SCAN at one k-point, at VASP's volume and with spin treated as in VASP. No atom moved by more than 0.12 Å. Our DFT code then relaxed the atoms again under each of six strains, at ±1%. A cell gives no moduli if an atom then moves by over 0.15 Å. One k-point is coarse for a metal, so a finer mesh could move the moduli either way. The moduli are Voigt's averages, an upper bound. Neighbours are counted within the mean of their solid-angle shells, and their means are over the atoms. The mean bond length averages each kind of bond's median. The formation energy is from the elements' crystals and molecules, whose runs had their own cutoff and k-meshes, with no correction.", "check_against_measurements": {"summary": "Against measurements on amorphous metals, this method's mean error, and its root-mean-square error in a change, were: density 3% high and 9% (31 cases); Young's modulus 9% low and 17% (58 cases, and 2 with no value). Over amorphous materials of all sorts, they were 1% high and 2% for 50 bond lengths, and 1% high and 13% for 53 coordination numbers. No formation energy or thermal conductivity was compared. Magnetisations were compared almost only for alloys rich in Fe, Co and Ni. The spins start parallel, so a dilute alloy can keep a moment here and really be no ferromagnet, as Co₄₅Y₅₅ did, with 0.12 T. Moduli for which DFT relaxed the atoms under strain, as here, weren't compared with measurements. In those that were, a learned potential proposed how the atoms shift, which relaxes them less fully, and so gives stiffer values. So this record's method is probably further below measured moduli, on average, than that comparison shows.", "properties": {"density": {"bar": "missed, with an error in a change of 9%, against a bar of 5.5% and 80% for predicting no change", "least_change_taken_as_resolved": "10%"}, "Young's modulus": {"bar": "unchecked", "least_change_taken_as_resolved": "22%"}}}, "caution": "Some of these results are doubtful; see the notes after them.", "atoms_in_the_cell": {"Cu": 70, "Mo": 30}, "density_g_per_cm3": 9.301, "youngs_modulus_gpa": 103.569, "mean_coordination": 12.16, "mean_bond_length_angstrom": 2.639, "formation_energy_ev_per_atom": 0.235, "bulk_modulus_gpa": 171.148, "shear_modulus_gpa": 37.012, "failures": [], "structure_from_the_learned_potential": {"cubic_cell_side_angstrom": 10.929, "positions_angstrom": {"Cu": [[0.818, 5.92, 2.442], [7.803, 3.932, 6.974], [6.459, 1.897, 5.426], [0.983, 7.156, 9.167], [0.105, 2.926, 10.386], [10.329, 8.497, 10.813], [9.405, 6.53, 1.287], [2.499, 3.574, 10.116], [1.178, 6.134, 6.676], [7.374, 5.462, 10.795], [3.087, 9.961, 5.087], [6.04, 2.435, 3.115], [3.147, 6.839, 2.448], [7.649, 6.025, 8.374], [1.908, 3.117, 5.12], [3.068, 6.208, 10.359], [0.694, 5.177, 0.183], [1.273, 3.458, 2.666], [6.672, 3.697, 9.16], [6.794, 3.31, 0.911], [10.47, 0.498, 0.004], [3.163, 4.725, 6.377], [8.813, 8.964, 4.456], [3.142, 6.708, 7.895], [8.982, 1.921, 5.955], [5.428, 10.863, 6.715], [10.717, 8.244, 2.573], [1.222, 7.282, 4.373], [8.642, 2.184, 10.226], [4.972, 4.395, 2.317], [1.684, 0.962, 3.914], [9.809, 5.673, 7.184], [10.315, 7.665, 5.813], [1.485, 9.936, 0.4], [0.78, 4.749, 8.691], [6.834, 4.286, 4.786], [0.474, 5.01, 4.695], [10.312, 2.126, 1.852], [0.47, 9.693, 4.624], [4.581, 3.69, 4.726], [9.303, 3.943, 8.818], [9.512, 6.523, 3.774], [2.057, 2.912, 7.728], [9.614, 0.377, 4.057], [4.139, 2.559, 0.707], [7.558, 5.043, 2.526], [9.228, 4.129, 0.543], [1.731, 1.695, 1.014], [4.095, 4.646, 8.584], [10.684, 2.533, 4.318], [9.168, 4.415, 5.084], [2.954, 8.692, 9.261], [1.419, 7.507, 0.717], [2.801, 5.01, 3.875], [10.83, 3.471, 6.69], [9.921, 4.363, 2.763], [2.062, 8.969, 2.86], [8.359, 2.59, 3.558], [4.39, 8.653, 7.177], [7.628, 10.741, 5.78], [5.452, 3.412, 6.998], [9.746, 6.077, 9.841], [2.841, 4.669, 1.326], [0.304, 10.747, 2.299], [1.617, 1.276, 9.486], [3.064, 0.042, 2.201], [4.767, 0.477, 4.136], [3.454, 2.407, 3.023], [5.272, 0.701, 1.727], [4.984, 4.588, 10.731]], "Mo": [[7.327, 7.727, 2.681], [10.157, 1.337, 8.295], [3.603, 7.229, 5.201], [7.724, 7.947, 10.34], [3.708, 0.162, 10.532], [2.981, 10.816, 7.688], [7.752, 6.774, 5.755], [4.342, 1.949, 8.823], [5.988, 8.8, 5.09], [3.861, 8.641, 0.658], [7.153, 8.614, 7.461], [7.113, 10.686, 3.341], [9.786, 10.219, 6.802], [0.551, 9.885, 8.873], [8.838, 9.677, 1.678], [4.734, 8.978, 2.975], [8.018, 1.013, 1.447], [5.49, 9.904, 9.2], [6.247, 1.294, 10.281], [5.453, 6.33, 3.896], [1.538, 8.76, 6.925], [3.645, 1.637, 6.091], [7.397, 1.154, 8.013], [8.454, 10.374, 9.584], [9.538, 8.152, 8.252], [0.9, 0.848, 6.352], [6.34, 9.54, 0.704], [5.447, 7.236, 9.403], [5.515, 6.117, 6.641], [5.491, 6.765, 1.156]]}}, "structure_relaxed_by_dft": {"cubic_cell_side_angstrom": 10.937, "positions_angstrom": {"Cu": [[0.762, 5.982, 2.409], [7.993, 3.652, 6.95], [6.522, 1.8, 5.433], [0.971, 7.159, 9.117], [0.101, 2.961, 10.432], [10.37, 8.5, 10.729], [9.378, 6.656, 1.303], [2.522, 3.683, 10.089], [1.162, 6.029, 6.633], [7.331, 5.524, 10.845], [3.323, 9.926, 5.297], [6.108, 2.307, 3.08], [2.983, 7.009, 2.558], [7.603, 5.988, 8.352], [1.968, 3.072, 5.068], [3.098, 6.238, 10.293], [0.746, 5.195, 0.166], [1.181, 3.552, 2.388], [6.731, 3.643, 9.148], [6.893, 3.286, 0.943], [10.491, 0.511, 0.001], [3.344, 4.775, 6.215], [8.89, 8.936, 4.408], [3.104, 6.691, 7.847], [9.121, 1.751, 5.865], [5.479, 10.796, 6.663], [10.916, 8.387, 2.509], [1.137, 7.295, 4.41], [8.627, 2.204, 10.317], [5.038, 4.257, 2.27], [1.949, 0.757, 4.182], [9.733, 5.612, 7.13], [10.293, 7.652, 5.873], [1.387, 9.909, 0.515], [0.63, 4.756, 8.699], [6.789, 4.245, 4.8], [0.478, 4.941, 4.601], [10.141, 2.169, 1.756], [0.336, 9.815, 4.794], [4.575, 3.469, 4.6], [9.236, 4.012, 8.919], [9.594, 6.618, 3.724], [2.119, 3.2, 7.662], [9.433, 0.321, 3.91], [4.094, 2.55, 0.622], [7.528, 5.105, 2.576], [9.22, 4.224, 0.535], [1.693, 1.667, 0.869], [4.219, 4.7, 8.53], [10.83, 2.338, 4.171], [9.148, 4.425, 5.014], [2.942, 8.634, 9.321], [1.46, 7.499, 0.659], [2.806, 4.976, 3.787], [10.828, 3.465, 6.586], [9.88, 4.393, 2.75], [2.126, 9.183, 3.249], [8.395, 2.559, 3.538], [4.423, 8.62, 7.244], [7.725, 10.621, 5.8], [5.606, 3.557, 6.914], [9.745, 6.106, 9.91], [2.956, 4.869, 1.315], [0.342, 0.025, 2.421], [1.651, 1.452, 9.303], [2.985, 0.061, 2.114], [4.599, 0.638, 4.112], [3.269, 2.437, 2.881], [5.189, 0.655, 1.698], [5.044, 4.559, 10.706]], "Mo": [[7.296, 7.745, 2.707], [10.144, 1.533, 8.321], [3.539, 7.273, 5.218], [7.74, 7.976, 10.344], [3.628, 0.179, 10.471], [3.026, 10.743, 7.78], [7.704, 6.697, 5.571], [4.406, 2.037, 8.699], [6.157, 8.604, 5.209], [3.795, 8.723, 0.731], [7.147, 8.656, 7.658], [6.936, 10.565, 3.436], [9.779, 10.136, 7.049], [0.569, 9.987, 8.878], [8.86, 9.533, 1.623], [4.759, 8.999, 3.081], [7.93, 0.82, 1.432], [5.475, 9.985, 9.236], [6.211, 1.305, 10.326], [5.249, 6.225, 3.859], [1.56, 8.751, 6.941], [3.748, 1.711, 6.299], [7.492, 1.06, 8.005], [8.458, 10.417, 9.696], [9.52, 7.995, 8.239], [0.935, 0.96, 6.537], [6.264, 9.501, 0.763], [5.421, 7.211, 9.503], [5.524, 6.249, 6.701], [5.327, 6.731, 1.211]]}}, "notes_on_the_results": {"known_limit": "A later test found that the cells of amorphous Cu₇₀Mo₃₀ have partly unmixed. On average, Cu is 90% of the atoms in a cell's richer half and 48% in the other, where a random mix would give about 77% and 63%. The means over the cells may therefore depend on their size, and needn't be a uniform film's."}, "run_times": ["tight r²SCAN relaxation in our DFT code, 6 runs (100 atoms): 29 to 76 s each on 16 vCPUs (AMD EPYC, Intel Xeon).", "r²SCAN relaxations in our DFT code at a strain of each sign, 26 runs (100 atoms): 50 to 239 s each on 16 vCPUs (AMD EPYC, Intel Xeon)."]}